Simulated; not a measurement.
{"formula": "RbGdF4", "space_group": "P4/mmm", "property": "magnetic ground state among collinear orders", "method": {"name": "r²SCAN", "program": "dft", "known_error": "On compounds whose moments are Gd's in our tests, it told rightly whether a magnet has a net moment or is an antiferromagnet in 74 of 88, and gave a net moment to 14 of the 68 antiferromagnets. Its competing phases and elements may have used any of our builds. Put on one zero, their energies agreed within 0.13 meV per atom in nine of ten, but about one magnetic run in fifty ended in another state."}, "notes": ["The moments are spins alone, and a site's is that within a sphere whose radius is about 0.4 of its atom's shortest bond.", "The gap of a halide in r²SCAN is typically 25 to 35% too narrow, by our tests."], "caution": "Some of these results are doubtful; see the notes after them.", "values": {"magnetic_order": "ferromagnetic", "kind_of_order_is_decided_in_this_method": false, "net_moment_μB_per_formula_unit": 7.0, "magnetisation_T": 0.81, "site_moments_μB": {"Gd": 6.89}, "list_of_orders": [{"order": "parallel spins", "energy_meV_per_magnetic_atom": 0}, {"order": "spins opposed in none of the Gd–Gd pairs at 3.92 Å and all at 6.55 Å", "energy_meV_per_magnetic_atom": 0.0}, {"order": "spins opposed in half of the Gd–Gd pairs at 3.92 Å and all at 6.55 Å", "energy_meV_per_magnetic_atom": 0.0}, {"order": "spins opposed in half of the Gd–Gd pairs at 3.92 Å and none at 6.55 Å", "energy_meV_per_magnetic_atom": 0.0}, {"order": "spins opposed in all of the Gd–Gd pairs at 3.92 Å and all at 6.55 Å", "energy_meV_per_magnetic_atom": 0.1}]}, "structure": {"cell": {"a": 3.917, "c": 6.551}, "sites": [["Rb", "1a", 0, 0, 0], ["Gd", "1d", 0.5, 0.5, 0.5], ["F", "4i", 0, 0.5, 0.3046]], "relaxed_in": "r²SCAN", "starting_structure": "a calculated one, made by putting other elements into a structure from the Materials Project or the Crystallography Open Database and relaxing it with the learned potential PET-OMat"}, "ground_state": {"method": "r²SCAN", "program": "dft", "energy_above_hull_meV_per_atom": 28}, "notes_on_the_results": {"notes": ["By their coarse meshes of k-points, the list's energies can be several meV off.", "The lowest orders that were compared lie within 1 meV per magnetic atom of each other, so in this method the crystal would order only below about 10 K, if at all, unless other pairs of spins couple more strongly.", "The crystal lies 28 meV per atom above another structure of this formula, one built by analogy with a form of RbNdF₄, in space group Pnma.", "The magnetic order is undecided, since the lowest states are too close to rank with confidence. One of them has opposed spins and no net moment, and the values are for another.", "This is the lowest state found from six collinear starts. The list's distances and energies, per Gd, are from rougher runs with fewer k-points, on the structure relaxed from parallel spins. With the full k-points, and relaxed only where that promised a gain, the best other state lies within 0.1 meV per Gd of it. In the rougher runs, an opposed order at +0.1 meV per Gd has a gap in r²SCAN that is 0.25 eV wider than parallel spins'. The list leaves out further states, from +0.1 up."]}}